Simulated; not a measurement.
{"formula": "CdFeTeO6", "space_group": "P4_2nm", "property": "altermagnetism and spin splitting", "method": {"name": "r²SCAN+U (U = 2.5 eV on Fe)", "program": "dft", "known_error": "Its classing of a given order agreed with a second analysis for all 137 antiferromagnets in our tests, so it is as sure as the calculated order and structure."}, "notes": ["These values belong to the calculated collinear order, which may well not be the real one, and another order would have others.", "The values leave out spin–orbit coupling.", "The remaining notes are on the crystal's structure and ground state.", "r²SCAN+U can choose the wrong magnetic order, or give one to a crystal that really has none."], "caution": "The crystal's structure or ground state is in some doubt; see the notes after the results.", "values": {"is_altermagnet": false, "largest_spin_moment_within_a_sphere_μB": 3.91, "best_other_order_less_best_altermagnet_meV_per_magnetic_atom": -56}, "structure": {"cell": {"a": 4.754, "c": 9.417}, "sites": [["Cd", "2a", 0, 0, 0], ["Fe", "2a", 0, 0, 0.3295], ["Te", "2a", 0, 0, 0.6676], ["O", "4c", 0.1743, 0.1743, 0.5018], ["O", "4c", 0.2014, 0.2014, 0.8106], ["O", "4c", 0.2124, 0.2124, 0.1792]], "relaxed_in": "r²SCAN+U (U = 2.5 eV on Fe)", "starting_structure": "a calculated one from the Alexandria database"}, "ground_state": {"method": "r²SCAN+U", "program": "dft", "energy_above_hull_meV_per_atom": 141, "magnetic_order": "antiferromagnetic", "kind_of_order_is_decided_in_this_method": false}, "notes_on_the_results": {"notes": ["In the calculated order, spins are opposed in all of the Fe–Fe pairs at 4.75 Å and in half at 5.79 Å. The real crystal's pattern can be another.", "It isn't an altermagnet, since a translation takes one spin's atoms to the other's, which makes the two spins' bands the same at every k-point. Of the orders that were searched, the best altermagnet lies 56 meV per Fe higher. That compares the best order of each sort on the structure and k-points of the search's rougher runs, and so leaves out what each gains by relaxing.", "The remaining notes are on the crystal's structure and ground state.", "The magnetic order is undecided, since the lowest states are too close to rank with confidence.", "The crystal comes out as a metal with its U, which suits insulators: a U favours moments, and an order of charges or orbitals that would open a gap can be missed."]}}